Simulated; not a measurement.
{"formula": "GdNiO3", "space_group": "R-3c", "property": "band gap", "method": {"name": "HSE06, without phonons or spin–orbit coupling", "program": "dft", "known_error": "In our tests HSE06 and r²SCAN disagreed on which magnets are half-metals, as on Co₂MnSi and Co₂FeSi, and we have no test of one spin's gap against measurement."}, "notes": ["Those differ slightly, which adds to the error of any difference between the runs, and can by itself fail a check.", "HSE06 exaggerates a metal's splitting of the spins, and can make a half-metal of one that really has no such gap, or no moments.", "The calculation keeps the crystal's symmetry, so it could miss a gap that needs orbitals or charges to order, or atoms to pair.", "The remaining notes are on the crystal's structure and ground state.", "r²SCAN+U can choose the wrong magnetic order, or give one to a crystal that really has none."], "caution": "The crystal's structure or ground state is in some doubt; see the notes after the results.", "structure": {"cell": {"a": 5.423, "c": 12.612}, "sites": [["Gd", "6a", 0, 0, 0.25], ["Ni", "6b", 0, 0, 0], ["O", "18e", 0.4193, 0, 0.25]], "relaxed_in": "r²SCAN+U (U = 2.4 eV on Ni)", "starting_structure": "a calculated one from the Open Quantum Materials Database"}, "values": {"band_gap_eV": 0.0, "gap_of_one_spin_eV": 3.99, "sizes_of_the_largest_moments_within_atomic_spheres_μB": {"Gd": 6.87, "Ni": 1.16}}, "ground_state": {"method": "r²SCAN+U", "program": "dft", "energy_above_hull_meV_per_atom": 26, "band_gap_eV": 0.0, "magnetic_order": "ferromagnetic", "kind_of_order_is_decided_in_this_method": false}, "notes_on_the_results": {"notes": ["The valence and conduction bands overlap, by at least 0.60 eV.", "It is a half-metal in HSE06: the minority spin has a gap of 3.99 eV, with the Fermi level about 1.6 eV above the gap's lower edge.", "In r²SCAN+U it is a half-metal too.", "The remaining notes are on the crystal's structure and ground state.", "The crystal lies 26 meV per atom above another structure of this formula, one from the Materials Project in space group Pnma.", "The magnetic order is undecided, since the lowest states are too close to rank with confidence.", "The Ni ions lie on a symmetry axis and, by a rough count from the net moment, may have their d level partly filled, and no run started from a Jahn–Teller distortion that alternates from ion to ion. So r²SCAN+U could have missed a gap that needs such a distortion, or an order of the orbitals or charges.", "The crystal comes out as a metal with its U, which suits insulators: a U favours moments, and an order of charges or orbitals that would open a gap can be missed."]}, "run_times": {"this_property": ["HSE06 single point with band energies, 2 runs (10 atoms, 5×5×5 k-mesh, bands at 12 k-points, spin-polarised): 4.6 to 5.5 min each on 16 vCPUs (AMD EPYC).", "PBEsol+U single point, 5 runs (10 atoms, 3×3×3 k-mesh, spin-polarised): 6 to 9 s each on 4 vCPUs (AMD EPYC), summing to 38 s.", "PBEsol+U search for the lowest filling of the orbitals (10 atoms, 3×3×3 k-mesh, spin-polarised, light settings): 13 s on 4 vCPUs (AMD EPYC).", "PBEsol+U single point (10 atoms, 3×3×3 k-mesh, spin-polarised): 9 s on 4 vCPUs (AMD EPYC).", "Together these used 2.8 vCPU-hours."]}}